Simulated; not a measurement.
{"fragment": "SiHCl2", "formula": "SiHCl2", "covered_by": "(Cp)*, 6 in the cell, or 4.0 a nm²", "abbreviations": {"Cp": "cyclopentadienyl, C5H5"}, "face": "CoSi₂(111)", "about": "Part of a network of reactions for the thermal atomic layer deposition of CoSi2 on itself. The slab was cut from the crystal at rev-vdW-DF2's lattice (a = 5.349 Å), and is 10.7 Å thick, with its lowest 50% of atoms held and Si outermost. In rev-vdW-DF2 it had the lowest surface energy of 18 endings of 9 low-index faces that aren't polar, each in its smallest cell, at chemical potentials midway between those of the film's equilibria with its two neighbouring solids. In rev-vdW-DF2's tests of this slab with Cl, CO and an adatom, a finer k-mesh than the energies' moved an energy of adsorption by up to 0.02 eV (1.6%), a wider cell (where the site was the same) by 0.01 eV (1.2%), and more held layers by 0.09 eV (7.5%), where the percentages are of those energies' mean size.", "method": "Plane-wave PAW DFT in our DFT code. rev-vdW-DF2 made the structures and vibrations, from starts that learned potentials proposed, and r²SCAN+rVV10, optB88-vdW and RPBE are single points on those structures. optB88-vdW is close kin to rev-vdW-DF2, so their agreement shows little. RPBE has no dispersion, so it binds large fragments too weakly, to the slab and to each other. A star marks what is adsorbed. Energies are electronic, with no zero-point energy unless they say so. PET-MAD ran with D3 dispersion. The slab is Co48Si96, with its lowest 72 atoms held, in a cell of 1.49 nm² by 30 Å, with a dipole correction. Its k-mesh is 2×2 shifted for structures and 3×3 shifted for energies, which are extrapolated from a Gaussian smearing of 0.2 eV. Each energy had a search for lower electronic states. rev-vdW-DF2's also tested for a magnet, and the other methods have spin only where it found one. In a bond or a structure the slab's atoms are marked (s) and the layer's (l), and z is from the slab's highest atom under the layer alone. Atoms count as bonded within 1.22 times the sum of their covalent radii plus 0.1 Å, and hollows of different stacking aren't told apart. Wavenumbers are with the slab held still, so by the reduced mass the stretch of a bond to one of its atoms is too low, by up to about half where that atom is much the lighter. The layer is held still too, so the stretch of a heavy atom's bond to one of its light atoms can be several times too low. The layer's copies are spectators, and whatever the equation names is added to them. Every structure has that same count, which stay whole on the slab but are arranged anew, and its energy is taken against the layer alone, as its own search arranged it, which needn't be the lowest way. What is added can squeeze the spectators into the rest of a small cell, which can cost more than on a wide face at this coverage. Only a metal atom that is added, bare or in a complex, may bond to spectators, and not if one of its ligands is their like. Any other bond to one counts as another species, and so as another step. Whether such a layer would form, or last at a process's temperature, isn't tested here.", "the_layer_alone_in_rev-vdW-DF2": {"copies_by_their_bonds": {"C to 1 Si": 3, "C to 1 Co; C to 1 Si (×2)": 1, "C to 1 Co; C to 1 Co and 1 Si; C to 1 Si": 1, "C to 1 Co and 1 Si (×4); C to 1 Si": 1}}, "known_errors": ["Against 9 binding energies of H, O and small molecules on Ru, Rh and Ir, derived from measurements, the mean absolute error was 0.33 eV (29% of the mean size) in rev-vdW-DF2, 0.49 (43%) in r²SCAN+rVV10, 0.33 (29%) in optB88-vdW and 0.29 (25%) in RPBE. In rev-vdW-DF2, all of them were too strong. RPBE's error is mostly that of NH₃ and two alkanes, which it binds too weakly or not at all. In rev-vdW-DF2, 7 differences between them of over 0.2 eV (0.61 on average) were 25% off, and 100% had the right sign. So rev-vdW-DF2 missed our pass mark (0.2 eV and 25%, with differences under 50% off and 85% right in sign). Trends between faces are barely tested. No measured case had a halogen, a precursor or a large ligand, or was on Mo or a compound.", "That check is of clean faces. Among spectators only two values were checked, water's binding among O on Ru and CO's barrier to burning among O on Rh (with 0.44 of a layer, against the measured 0.5), and the mean absolute error was 0.18 eV (20% of the mean size) in rev-vdW-DF2, 0.33 (37%) in r²SCAN+rVV10, 0.18 (21%) in optB88-vdW and 0.27 (30%) in RPBE. These are too few for a pass.", "A lower arrangement may exist. A fragment that is no step's reactant has seldom had such a start.", "Of 161 random states and tops on covered faces, a search twice as long from another seed found one lower by over 0.1 eV for 29 (18%), by 1.12 eV at most, and only a higher one for 25. It found one for 1 of the 2 that had none.", "In 14 random cases with no spin in the narrower cells, VASP's r²SCAN+rVV10 gave the saddles' heights over their two ends within 0.008 eV of this program's on average (1.0% of their mean size), and 0.04 eV at worst."], "search": "The learned potential PET-MAD relaxed 68 starts, and then 32 changes to the lowest. Some were set aside, as it bonded to a spectator (12 starts); a spectator rose out of contact with the slab (5 starts); two spectators came within bonding distance (1 start); a spectator broke up (1 start). Another learned potential relaxed the lowest again. DFT relaxed 4 of the proposed structures.", "reaction": "2 HCl(g) + SiH4(g) → SiHCl2* + 2.5 H2(g)", "its_energy_eV": {"covered": {"rev-vdW-DF2": -1.67, "r²SCAN+rVV10": -1.59, "optB88-vdW": -2.07, "RPBE": -0.12, "range": "1.95 eV, 143% of their mean size (0.48 eV without RPBE)", "signs": "agree"}, "clean": {"rev-vdW-DF2": -2.63, "r²SCAN+rVV10": -2.8, "optB88-vdW": -2.65, "RPBE": -1.74}}, "rise_from_the_clean_face_eV": {"rev-vdW-DF2": 0.97, "r²SCAN+rVV10": 1.22, "optB88-vdW": 0.58, "RPBE": 1.62, "range": "1.04 eV, 95% of their mean size (0.64 eV without RPBE)", "signs": "agree"}, "in_rev-vdW-DF2": {"bonded": "Si to 1 Co and 1 Si", "bonded_on_the_clean_face": "Si to 1 Co and 2 Si", "bonds_to_the_slab_Å": {"Si2–Co(s)": [2.25], "Si2–Si(s)": [2.71]}, "own_bonds_Å": {"Cl1–Si2": 2.11, "Si2–H3": 1.5, "Si2–Cl4": 2.13}, "bader_charge_e": -0.24, "bader_charges_e": {"Cl1": -0.75, "Si2": 1.88, "H3": -0.64, "Cl4": -0.73}, "work_function_eV": {"the_layer_alone": 4.06, "with_it": 4.47}, "wavenumbers_cm-1": "68 104 113 121 136 219 264 446 464 734 794 2073", "to_the_nearest_spectators_Å": ["H3–H(l) 1.81", "Cl4–H(l) 2.46", "H3–H(l) 2.61"], "structure_Å": "Cl1 0.00 0.00 2.58; Si2 1.53 1.08 1.62; H3 2.71 0.27 2.08; Cl4 1.72 2.69 3.01; Co(s) 1.36 1.39 -0.61; Si(s) 2.50 -0.55 -0.32; H(l) 4.12 0.83 3.06; H(l) 0.08 4.07 1.82; H(l) 4.97 -0.88 2.67"}, "notes": ["Some of the clean face's values are from a cell of another width."], "run_times": ["a search for a fragment's layers with the learned potential PET-MAD (244 atoms): 6,794 s on 16 vCPUs (AMD EPYC).", "anneals by molecular dynamics, and relaxations with a learned potential, and not DFT (204 atoms): 115 s on one shared H100.", "relaxations with a learned potential, and not DFT, 2 runs (204 to 208 atoms): 3 s each on one shared H100.", "rev-vdW-DF2 relaxation of a slab in our DFT code, 8 runs (204 to 208 atoms): 220 to 979 s each on 16 vCPUs (AMD EPYC, Intel Xeon).", "rev-vdW-DF2 single point on a slab in our DFT code, with a search for lower electronic states, 2 runs (204 to 208 atoms): 369 to 724 s each on 32 vCPUs (AMD EPYC, Intel Xeon).", "a search for a fragment's poses with the learned potential PET-MAD (148 atoms): 962 s on 16 vCPUs (AMD EPYC).", "a search for a fragment's poses among spectators with the learned potential PET-MAD (208 atoms): 1,937 s on 16 vCPUs (Intel Xeon).", "r²SCAN+rVV10 single point on a slab in our DFT code, with a search for lower electronic states, 2 runs (204 to 208 atoms): 197 to 217 s each on 32 vCPUs (AMD EPYC).", "optB88-vdW single point on a slab in our DFT code, with a search for lower electronic states, 2 runs (204 to 208 atoms): 63 to 70 s each on 32 vCPUs (AMD EPYC).", "RPBE single point on a slab in our DFT code, with a search for lower electronic states, 2 runs (204 to 208 atoms): 59 to 95 s each on 32 vCPUs (AMD EPYC).", "rev-vdW-DF2 single point on a slab in our DFT code, with a search for lower electronic states (204 atoms): 80 s on 16 vCPUs (AMD EPYC).", "rev-vdW-DF2 force constants of an adsorbate by finite differences in our DFT code (208 atoms): 638 s on 16 vCPUs (AMD EPYC)."]}